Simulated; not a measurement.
{"formula": "K2AgCu2Cl6", "space_group": "C2/m", "property": "magnetic ground state among collinear orders", "method": {"name": "r²SCAN+rVV10", "program": "dft", "known_error": "On oxides and halides that come out as metals without a U in our tests, it told rightly whether a magnet has a net moment or is an antiferromagnet in 25 of 44, and gave moments to 32 of 38 that have no magnetic order. Its competing phases and elements may have used any of our builds. Put on one zero, their energies agreed within 0.13 meV per atom in nine of ten, but about one magnetic run in fifty ended in another state."}, "notes": ["The moments are spins alone, and a site's is that within a sphere whose radius is about 0.4 of its atom's shortest bond.", "A label such as Cl2 counts that element's sites, in the structure's order.", "r²SCAN binds monovalent Cu in halides too weakly against divalent Cu and the metal, by 0.3 to 0.5 eV for each Cu atom in our tests against measurement. So it makes the real CuCl, CuBr and CuI unstable, and halides with less Cu too stable.", "Without a U, r²SCAN+rVV10 can turn an insulating oxide or halide with moments into a metal.", "r²SCAN+rVV10 can give a metal moments that are too large, or that the real one lacks, and can choose the wrong order."], "caution": "Some of these results are doubtful; see the notes after them.", "structure": {"cell": {"a": 12.678, "b": 6.98, "c": 7.058, "beta": 117.33}, "sites": [["K", "4i", 0.2257, 0, 0.6968], ["Ag", "2a", 0, 0, 0], ["Cu", "4i", 0.4461, 0, 0.2849], ["Cl", "4i", 0.254, 0, 0.1567], ["Cl", "8j", 0.0582, 0.252, 0.3038]], "relaxed_in": "r²SCAN+rVV10", "starting_structure": "a calculated one from the Alexandria database"}, "values": {"magnetic_order": "antiferromagnetic", "kind_of_order_is_decided_in_this_method": true, "net_moment_μB_per_formula_unit": 0.0, "site_moments_μB": {"Cu": [0.25, -0.25], "Cl2": [0.04, -0.04]}, "list_of_orders": [{"order": "the ground state's order (spins opposed in all of the Cu–Cu pairs at 2.70 Å, all at 4.80 Å and all at 5.89 Å)", "energy_meV_per_magnetic_atom": -8.0}, {"order": "spins opposed in none of the Cu–Cu pairs at 2.70 Å, all at 4.80 Å and none at 5.89 Å", "energy_meV_per_magnetic_atom": -7.2}, {"order": "spins opposed in all of the Cu–Cu pairs at 2.70 Å, none at 4.80 Å and none at 5.89 Å", "energy_meV_per_magnetic_atom": -1.8}, {"order": "spins opposed in all of the Cu–Cu pairs at 2.70 Å, none at 4.80 Å and all at 5.89 Å", "energy_meV_per_magnetic_atom": -0.5}, {"order": "parallel spins", "energy_meV_per_magnetic_atom": 0}]}, "ground_state": {"method": "r²SCAN+rVV10", "program": "dft", "energy_above_hull_meV_per_atom": 49}, "notes_on_the_results": {"notes": ["By their coarse meshes of k-points, the list's energies can be several meV off.", "Spins are opposed in all of the Cu–Cu pairs at 2.70 Å. The spins form alternating (001) layers, 2.7 to 3.6 Å apart.", "This is the lowest state found from nine collinear starts. The list's distances and energies, per Cu, are from rougher runs with fewer k-points, on the structure relaxed from parallel spins. With the full k-points, and relaxed only where that promised a gain, this state lies 7.2 meV per Cu below parallel spins. Relaxing this order promised next to no gain, so its structure is the one to which the parallel start relaxed. The list leaves out further states, from +1.5 up.", "The ground state's Fermi level lies about 0.3 eV below a gap of about 2.3 eV, with 1 hole between them for every 11 atoms."]}}